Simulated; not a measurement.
{"formula": "Ba(SCN)Cl", "space_group": "P2_1/m", "property": "orbital make-up of the electronic states", "method": {"name": "r²SCAN, with Löwdin's projections of the states", "program": "our DFT code", "known_error": "In our tests on 61 crystals, our DFT code and VASP agreed within 0.05 eV on a centre and 1 point on a share nine times in ten, but another choice of orbitals often changes a share by 10 to 60% of itself, and typically moves a centre by 0.1 eV, or by 0.3 for an early metal's d and 0.7 for a metal's p."}, "notes": ["Our DFT code projects the states on free atoms' orbitals, made orthogonal by Löwdin's method, and our own script averages over energy, so counts and shares are approximate.", "A shell's centre is the mean energy of the middle 80% of its filled states, over all its element's atoms, and its marks are the means around their 10% and 90% points. Its count includes its share of the bonds, so a formally empty shell has one too.", "What a shell has below the lowest energy that is counted, as in the 2s bands of N, O and F, is left out, so its count can be short.", "Energies are from the valence-band top, and states are counted down to −12 eV, or −17 for Ba 5p. A shell may have gaps between its marks, so its centre is a mean and needn't be a level. Weight in a distant band can pull a mark far out, and the centre too.", "The shares of the highest filled and the lowest empty state are means over any states that are degenerate with them. Those within 0.3 eV can differ, since a flatter band nearby can outweigh that state.", "The rest of the states lies in shells that aren't named, such as most elements' outer s, or in no orbital, as between the atoms. Most metals' empty p shells aren't projected on, so their neighbours' counts and shares take in part of that weight.", "The empty d shell of Ba is projected on for the shares, and not for the counts.", "The d shell of Ba is wide enough to take in part of the neighbours' states, so its weight in the filled states can be too high.", "These states are calculated without spin–orbit coupling, which would split Ba 5p.", "The remaining notes are on the crystal's structure and ground state.", "The gap in r²SCAN is typically 20 to 30% too narrow, by our tests."], "values": {"filled_shells": {"Ba 5p": {"electrons_per_atom": 6.0, "centre_eV": -11.34, "lower_mark_eV": -11.4, "upper_mark_eV": -11.0}, "C 2p": {"electrons_per_atom": 2.1, "centre_eV": -3.91, "lower_mark_eV": -4.6, "upper_mark_eV": -3.4}, "N 2p": {"electrons_per_atom": 3.8, "centre_eV": -3.17, "lower_mark_eV": -4.8, "upper_mark_eV": -0.5}, "S 3p": {"electrons_per_atom": 4.4, "centre_eV": -1.95, "lower_mark_eV": -6.0, "upper_mark_eV": -0.2}, "Cl 3p": {"electrons_per_atom": 5.8, "centre_eV": -1.82, "lower_mark_eV": -2.5, "upper_mark_eV": -1.4}}, "shares_within_0.3_eV_of_the_valence_band_top_percent": {"S 3p": 66, "N 2p": 26, "Ba 5d": 3, "Cl 3p": 2, "C 2p": 1, "the rest": 2}, "shares_within_0.3_eV_of_the_conduction_band_bottom_percent": {"C 2p": 34, "Ba 5d": 26, "N 2p": 21, "S 3p": 5, "Cl 3p": 1, "the rest": 13}, "shares_of_the_highest_filled_state_percent": {"S 3p": 70, "N 2p": 24, "Ba 5d": 2, "Cl 3p": 2, "the rest": 2}, "shares_of_the_lowest_empty_state_percent": {"C 2p": 33, "Ba 5d": 25, "N 2p": 22, "S 3p": 5, "Cl 3p": 1, "the rest": 14}}, "structure": {"cell": {"a": 5.885, "b": 4.647, "c": 8.723, "beta": 99.24}, "sites": [["Ba", "2e", 0.2101, 0.25, 0.3007], ["C", "2e", 0.3965, 0.25, 0.8461], ["N", "2e", 0.5806, 0.25, 0.8102], ["S", "2e", 0.1413, 0.25, 0.8959], ["Cl", "2e", 0.7472, 0.25, 0.4494]], "relaxed_in": "r²SCAN", "starting_structure": "a measured one from the Crystallography Open Database"}, "ground_state": {"method": "r²SCAN", "program": "our DFT code", "energy_above_hull_meV_per_atom": 80, "magnetic_order": "none"}, "notes_on_the_results": {"notes": ["The highest energy at which Ba 5p holds most of the states is −11.07 eV, and the next band begins 4.35 eV above that."]}, "run_times": {"this_property": ["Our DFT code, r²SCAN single point with density of states, 2 runs (10 atoms, 90 k-points, 840-point k-mesh for the density of states): 19 to 23 s each on 16 vCPUs (AMD EPYC).", "Of these, the runs added for the analysis of the shells (methods run: r²SCAN) used 5.1 vCPU-minutes.", "Of these, the runs added for the analysis of the band edges (methods run: r²SCAN) used 6.1 vCPU-minutes.", "A calculation may also rest on runs that weren't added for it."]}}